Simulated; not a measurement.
{"formula": "Se2Br2", "space_group": "Aea2", "property": "Bader charges", "method": {"name": "r²SCAN+rVV10, with Bader's analysis of the density", "program": "our DFT code", "known_error": "In our tests on over 100 crystals, our DFT code's and VASP's mean charges of an element differed by 0.01 e in the median, and by about 0.3 e at most, in perchlorates, where our DFT code's match a calculation with all the electrons."}, "notes": ["A Bader charge is not an oxidation state: in a salt it's usually smaller, and in an alloy it also counts how the atoms share the space.", "Our own script averages the atoms' charges, and gives any maximum of the density on a bond between two like atoms of a non-metal or metalloid to those atoms."], "caution": "The crystal's structure or ground state is in some doubt; see the notes after the results.", "structure": {"cell": {"a": 14.528, "b": 6.495, "c": 5.071}, "sites": [["Se", "8b", 0.0508, 0.132, 0], ["Br", "8b", 0.1684, 0.065, 0.3233]], "relaxed_in": "r²SCAN+rVV10", "starting_structure": "a measured one from the Crystallography Open Database"}, "values": {"mean_charges_e": {"Se": 0.22, "Br": -0.22}, "mean_basin_volumes_Å3": {"Se": 26.0, "Br": 33.8}}, "ground_state": {"method": "r²SCAN+rVV10", "program": "our DFT code", "energy_above_hull_meV_per_atom": 1, "magnetic_order": "none"}, "notes_on_the_results": {"notes": ["The remaining notes are on the crystal's structure and ground state.", "Its volume ends 5% smaller than in the measured structure from which it began. The calculation leaves out thermal and zero-point expansion.", "In our tests on crystals of molecules, so narrow a gap in r²SCAN+rVV10 was typically 25 to 40% narrower than HSE06's, which may itself be too narrow."]}, "run_times": {"this_property": ["Our DFT code, r²SCAN+rVV10 single point with Bader charges (8 atoms, 216 k-points): 34 s on 4 vCPUs (AMD EPYC)."]}}